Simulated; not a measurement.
{"formula": "CoRh5Ir6", "space_group": "Immm", "property": "magnetic ground state among collinear orders", "method": {"name": "r²SCAN", "program": "dft", "known_error": "On metals of V to Ni other than oxides and halides in our tests, it told rightly whether a magnet has a net moment or is an antiferromagnet in 82 of 96, made strong magnets' net moments 14% too large on average, and gave moments to 13 of 22 that have no magnetic order. Its competing phases and elements may have used any of our builds. Put on one zero, their energies agreed within 0.13 meV per atom in nine of ten, but about one magnetic run in fifty ended in another state."}, "notes": ["The moments are spins alone, and a site's is that within a sphere whose radius is about 0.4 of its atom's shortest bond.", "A label such as Rh1 counts that element's sites, in the structure's order.", "The values with spin–orbit coupling rest on a further run, with no atom moved and the spins started along c. All the others leave it out.", "r²SCAN puts the magnetic metals Cr, Fe and Co too low in energy beside many of their compounds, so one that has been made can seem unstable, most of all where that element is among its competing phases.", "Plain r²SCAN's moments in the antiferromagnetic metals that we tested were about right where the measured ones are large, but 1 to 2 μB too high where those are about 2 μB or less. Plain r²SCAN also gives moments, small or large, to many metals that have no magnetic order."], "caution": "Some of these results are doubtful; see the notes after them.", "structure": {"cell": {"a": 3.806, "b": 7.605, "c": 11.418}, "sites": [["Co", "2a", 0, 0, 0], ["Rh", "2d", 0.5, 0, 0.5], ["Rh", "4i", 0, 0, 0.3336], ["Rh", "4j", 0.5, 0, 0.1652], ["Ir", "4h", 0, 0.253, 0.5], ["Ir", "8l", 0, 0.2481, 0.1659]], "relaxed_in": "r²SCAN", "starting_structure": "a calculated one from the Alexandria database"}, "values": {"magnetic_order": "antiferromagnetic", "kind_of_order_is_decided_in_this_method": false, "net_moment_μB_per_formula_unit": 0.0, "site_moments_μB": {"Co": [2.06, -2.06], "Rh1": [0.05, -0.05], "Rh2": [0.12, -0.12], "Rh3": [0.17, -0.17], "Ir1": [0.12, -0.12], "Ir2": [0.06, -0.06]}, "with_spin_orbit": {"sizes_of_spin_moments_μB": {"Co": 2.01, "Rh": 0.12}}, "without_it_on_the_same_k_points": {"sizes_of_spin_moments_μB": {"Co": 2.04, "Rh": 0.12}}, "list_of_orders": [{"order": "the ground state's order (spins opposed in none of the Co–Co pairs at 3.80 Å and all at 7.12 Å)", "energy_meV_per_magnetic_atom": -11.4}, {"order": "parallel spins", "energy_meV_per_magnetic_atom": 0}, {"order": "spins opposed in none of the Co–Co pairs at 3.80 Å and half at 7.12 Å", "energy_meV_per_magnetic_atom": 17.7}, {"order": "spins opposed in all of the Co–Co pairs at 3.80 Å and half at 7.12 Å", "energy_meV_per_magnetic_atom": 33}]}, "ground_state": {"method": "r²SCAN", "program": "dft", "energy_above_hull_meV_per_atom": 32}, "notes_on_the_results": {"notes": ["By their coarse meshes of k-points, the list's energies can be several meV off.", "The magnetic order is undecided, since the lowest states are too close to rank with confidence. One of them has a net moment of 2.6 μB per formula unit, and the values are for another. Spins are parallel out to 3.81 Å, and opposed in all of the Co–Co pairs at 7.12 Å and in none at 7.61 Å. The spins form alternating (001) layers, 5.7 Å apart.", "This is the lowest state found from five collinear starts. The list's distances and energies, per Co, are from rougher runs with fewer k-points, on the structure relaxed from parallel spins. With the two compared states relaxed and with the full k-points, this state lies 2.8 meV per Co below parallel spins. The list leaves out the state without moments, which lies at +362."]}}